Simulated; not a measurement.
{"formula": "EuCd2As2", "space_group": "P-3m1", "property": "electric field gradients and quadrupole couplings", "method": {"name": "r²SCAN+rVV10", "program": "dft", "known_error": "In our tests on 74 crystals, none a known magnet or with a U, 83 quadrupole couplings lay typically 10% from the measured ones, but small ones can be far off, and in four salts with nearly degenerate d orbitals Fe's Mössbauer splittings were mostly 1.6 to 3 times too large."}, "notes": ["The gradients are for atoms at rest. Vzz is the tensor's principal value of largest size. A coupling is the size of eQVzz/h, for the isotope's tabulated quadrupole moment Q (Stone, IAEA, INDC(NDS)-0833, 2021).", "Spin–orbit coupling is left out, which can move the gradients at and beside Eu. In our tests it moved some heavy elements' by next to nothing, and Bi's in Bi₂Se₃ by over half.", "We haven't compared a gradient at Eu with measurement, so the known error doesn't cover it.", "The gradients are those of the magnetic state, whose order, uneven filling of the orbitals or slight distortion can give a site a gradient or an asymmetry that the structure's symmetry forbids. Where it makes a site's atoms differ, the largest is given. An NQR line leaves out the hyperfine field of that order, which would split it.", "The remaining notes are on the crystal's structure and ground state.", "r²SCAN can make the volume of a compound of divalent Eu 5% too small."], "caution": "Some of these results are doubtful; see the notes after them.", "values": {"sites": {"Eu": {"Vzz_1e21_V_per_m2": 1.6, "asymmetry": 0.0, "isotope": "151Eu", "quadrupole_coupling_size_MHz": 34.9, "highest_NQR_line_MHz": 10.5}, "Cd": {"Vzz_1e21_V_per_m2": 1.61, "asymmetry": 0.0}, "As": {"Vzz_1e21_V_per_m2": -0.32, "asymmetry": 0.0, "Vzz_axis": "along c (towards a neighbouring Cd)", "isotope": "75As", "quadrupole_coupling_size_MHz": 2.39, "highest_NQR_line_MHz": 1.2}}}, "structure": {"cell": {"a": 4.44, "c": 7.215}, "sites": [["Eu", "1a", 0, 0, 0], ["Cd", "2d", "1/3", "2/3", 0.3651], ["As", "2d", "1/3", "2/3", 0.757]], "relaxed_in": "r²SCAN+rVV10", "starting_structure": "a calculated one from the Materials Project"}, "ground_state": {"method": "r²SCAN+rVV10", "program": "dft", "energy_above_hull_meV_per_atom": 0, "magnetic_order": "ferromagnetic", "kind_of_order_is_decided_in_this_method": false}, "notes_on_the_results": {"notes": ["By Löwdin's projections, As's p orbital along the axis of Vzz holds 1.48 electrons, and the two across it 1.46 each on average. These counts move charge from anions to cations, so they compare only between sites with like neighbours, and to about 0.03 electron. In our tests an imbalance of under 0.2 electron followed the gradient poorly.", "At Eu and Cd, a coarser mesh of k-points may change the gradient by up to a quarter, or by 0.04 × 10²¹ V/m² where it is small.", "The remaining notes are on the crystal's structure and ground state.", "The magnetic order is undecided, since the lowest states are too close to rank with confidence.", "r²SCAN puts europium's filled 4f states too high, which often closes a gap, and then makes its magnetic order unreliable. In that functional the crystal's electrons nearly fill whole bands, so the real one may well be a semiconductor.", "r²SCAN+rVV10 can choose the wrong magnetic order in a metal."]}, "run_times": {"this_property": ["r²SCAN+rVV10 single point with electric field gradients, 2 runs (5 atoms, spin-polarised): 29 s (1,764 k-points) and 66 s (3,600 k-points) on 16 vCPUs (AMD EPYC).", "r²SCAN+rVV10 single point (5 atoms, 900 k-points, spin-polarised): 27 s on 16 vCPUs (AMD EPYC).", "Together these used 33 vCPU-minutes."]}}